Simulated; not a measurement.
{"material": "amorphous Zr₀.₈Ti₀.₂O₁.₄₅N₀.₃₆ on 4H-SiC", "family": "amorphous insulators on GaN and silicon carbide", "design": {"channel": "4H-SiC", "host": "Zr", "guest": "Ti", "share": 0.2, "nitrogen": 0.2}, "what": "one periodic stack of amorphous Zr₀.₈Ti₀.₂O₁.₄₅N₀.₃₆ and 4H-SiC(0001), with two interfaces", "formula": "Ti7Zr28C120H24N16O58Si120", "method": "Quenched from the melt with the learned potential PET-MAD, and partly relaxed in r²SCAN with the channel's inner planes held. The barriers use this stack's line-up, HSE06 edges for the channel, and dielectric-dependent PBE0 edges for the vibrating glass. The channel is two mirrored halves, whose backs are capped with hydrogen and face each other across a gap.", "check_against_measurements": {"summary": "Barriers for holes were compared with 18 photoemission values from three groups, mostly of simple oxides on GaN. A change of insulator within one group's values was 0.63 eV off, against 1.03 eV for predicting no change, but among the metal oxides alone it was hardly better than predicting no change. Barriers for electrons failed the same check (1.6 eV off, no better than no change), and oxynitrides, the interface's own dipole and the other properties are unchecked.", "properties": {"barrier for holes": {"bar": "missed, with an error in a change of 0.63 eV, where 0.5 was allowed and predicting no change gives 1.03", "least_change_taken_as_resolved": "0.65 eV"}}, "failed": {"barrier for electrons": "an error in a change of 1.63 eV, against a bar of 0.50 and 1.60 for predicting no change"}}, "known_limit": "Against 12 measured cases on GaN and SiC, ten of this method's conduction edges were within about 0.8 eV, as often high as low. MgO's was about 3 eV too low, and that of an oxide of Al and Ti 1.5 eV too high. So a change in the barrier for electrons between insulators was no better than predicting none.", "caveats": ["By our own rule, a cell is partly crystallised if its cations' strongest Bragg peak is over half a perfect crystal's. Glassy ones have 0.15 to 0.4 of it, and some lie between.", "The hybrid's gaps of these glasses can miss those of real films by about 2 eV either way. Silica's is 9.9 eV against a measured 8.9 (Afanas'ev and Stesmans, 2000), and MgO's barriers on GaN are 2.3 eV for holes and 0.1 for electrons, against a measured 1.2 and 2.8 (Supardan and colleagues, 2019)."], "quench_ps": 13.8, "partly_crystallised": false, "strongest_bragg_peak_of_the_cations": 0.267, "barriers_ev": {"electrons": -0.333, "holes": 1.318}, "r2scan_gap_at_one_k_point_ev": 1.512, "largest_force_left_ev_angstrom": 0.035, "structure_from_learned_potential": {"lattice_angstrom": [[9.228, 5.328, 0.0], [-9.228, 5.328, 0.0], [0.0, 0.0, 43.996]], "sites_fractional": [["Si", 0.9992, 0.5031, 0.62], ["Si", 0.169, 0.8395, 0.6235], ["Si", 0.9951, 0.9996, 0.6235], ["Si", 0.1646, 0.3381, 0.6245], ["Si", 0.3335, 0.6704, 0.6225], ["Si", 0.3328, 0.1718, 0.622], ["Si", 0.4968, 0.5007, 0.6247], ["Si", 0.6665, 0.8377, 0.6233], ["Si", 0.4995, 0.0074, 0.6221], ["Si", 0.6667, 0.3359, 0.6217], ["Si", 0.8337, 0.6714, 0.6242], ["Si", 0.8304, 0.168, 0.6218], ["C", 0.1678, 0.6714, 0.6085], ["C", 0.3329, 0.0051, 0.6081], ["C", 0.1634, 0.1691, 0.61], ["C", 0.3328, 0.5026, 0.609], ["C", 0.5001, 0.8381, 0.6093], ["C", 0.4997, 0.3373, 0.6088], ["C", 0.6646, 0.6684, 0.6102], ["C", 0.8316, 0.001, 0.6082], ["C", 0.6655, 0.1699, 0.6074], ["C", 0.8326, 0.5047, 0.6082], ["C", 0.0003, 0.8357, 0.6092], ["C", 0.9992, 0.3352, 0.6084], ["Si", 0.1671, 0.6678, 0.5655], ["Si", 0.3332, 0.001, 0.5654], ["Si", 0.1657, 0.167, 0.5662], ["Si", 0.3333, 0.5002, 0.566], ["Si", 0.5003, 0.8341, 0.5658], ["Si", 0.4998, 0.3342, 0.5657], ["Si", 0.6661, 0.6668, 0.5664], ["Si", 0.8329, 0.9997, 0.5656], ["Si", 0.6662, 0.1671, 0.5651], ["Si", 0.833, 0.5011, 0.5654], ["Si", 0.9999, 0.8336, 0.5661], ["Si", 0.0001, 0.3334, 0.5655], ["C", 0.1667, 0.5, 0.5515], ["C", 0.3333, 0.8333, 0.5515], ["C", 0.1667, 1.0, 0.5515], ["C", 0.3333, 0.3333, 0.5515], ["C", 0.5, 0.6667, 0.5515], ["C", 0.5, 0.1667, 0.5515], ["C", 0.6667, 0.5, 0.5515], ["C", 0.8333, 0.8333, 0.5515], ["C", 0.6667, 1.0, 0.5515], ["C", 0.8333, 0.3333, 0.5515], ["C", 0.0, 0.6667, 0.5515], ["C", 0.0, 0.1667, 0.5515], ["Si", 0.1667, 0.5, 0.5084], ["Si", 0.3333, 0.8333, 0.5084], ["Si", 0.1667, 1.0, 0.5084], ["Si", 0.3333, 0.3333, 0.5084], ["Si", 0.5, 0.6667, 0.5084], ["Si", 0.5, 0.1667, 0.5084], ["Si", 0.6667, 0.5, 0.5084], ["Si", 0.8333, 0.8333, 0.5084], ["Si", 0.6667, 1.0, 0.5084], ["Si", 0.8333, 0.3333, 0.5084], ["Si", 0.0, 0.6667, 0.5084], ["Si", 0.0, 0.1667, 0.5084], ["C", 0.1667, 0.6667, 0.4941], ["C", 0.3333, 0.0, 0.4941], ["C", 0.1667, 0.1667, 0.4941], ["C", 0.3333, 0.5, 0.4941], ["C", 0.5, 0.8333, 0.4941], ["C", 0.5, 0.3333, 0.4941], ["C", 0.6667, 0.6667, 0.4941], ["C", 0.8333, 0.0, 0.4941], ["C", 0.6667, 0.1667, 0.4941], ["C", 0.8333, 0.5, 0.4941], ["C", 0.0, 0.8333, 0.4941], ["C", 0.0, 0.3333, 0.4941], ["Si", 0.1667, 0.6667, 0.4512], ["Si", 0.3333, 0.0, 0.4512], ["Si", 0.1667, 0.1667, 0.4512], ["Si", 0.3333, 0.5, 0.4512], ["Si", 0.5, 0.8333, 0.4512], ["Si", 0.5, 0.3333, 0.4512], ["Si", 0.6667, 0.6667, 0.4512], ["Si", 0.8333, 0.0, 0.4512], ["Si", 0.6667, 0.1667, 0.4512], ["Si", 0.8333, 0.5, 0.4512], ["Si", 0.0, 0.8333, 0.4512], ["Si", 0.0, 0.3333, 0.4512], ["C", 1.0, 0.5, 0.437], ["C", 0.1667, 0.8333, 0.437], ["C", 0.0, 0.0, 0.437], ["C", 0.1667, 0.3333, 0.437], ["C", 0.3333, 0.6667, 0.437], ["C", 0.3333, 0.1667, 0.437], ["C", 0.5, 0.5, 0.437], ["C", 0.6667, 0.8333, 0.437], ["C", 0.5, 1.0, 0.437], ["C", 0.6667, 0.3333, 0.437], ["C", 0.8333, 0.6667, 0.437], ["C", 0.8333, 0.1667, 0.437], ["Si", 1.0, 0.5, 0.394], ["Si", 0.1667, 0.8333, 0.394], ["Si", 0.0, 0.0, 0.394], ["Si", 0.1667, 0.3333, 0.394], ["Si", 0.3333, 0.6667, 0.394], ["Si", 0.3333, 0.1667, 0.394], ["Si", 0.5, 0.5, 0.394], ["Si", 0.6667, 0.8333, 0.394], ["Si", 0.5, 1.0, 0.394], ["Si", 0.6667, 0.3333, 0.394], ["Si", 0.8333, 0.6667, 0.394], ["Si", 0.8333, 0.1667, 0.394], ["C", 0.1667, 0.6667, 0.3796], ["C", 0.3333, 0.0, 0.3796], ["C", 0.1667, 0.1667, 0.3796], ["C", 0.3333, 0.5, 0.3796], ["C", 0.5, 0.8333, 0.3796], ["C", 0.5, 0.3333, 0.3796], ["C", 0.6667, 0.6667, 0.3796], ["C", 0.8333, 0.0, 0.3796], ["C", 0.6667, 0.1667, 0.3796], ["C", 0.8333, 0.5, 0.3796], ["C", 0.0, 0.8333, 0.3796], ["C", 0.0, 0.3333, 0.3796], ["H", 0.1667, 0.6667, 0.3553], ["H", 0.3333, 0.0, 0.3553], ["H", 0.1667, 0.1667, 0.3553], ["H", 0.3333, 0.5, 0.3553], ["H", 0.5, 0.8333, 0.3553], ["H", 0.5, 0.3333, 0.3553], ["H", 0.6667, 0.6667, 0.3553], ["H", 0.8333, 0.0, 0.3553], ["H", 0.6667, 0.1667, 0.3553], ["H", 0.8333, 0.5, 0.3553], ["H", 0.0, 0.8333, 0.3553], ["H", 0.0, 0.3333, 0.3553], ["Si", 0.0032, 0.503, 0.0004], ["Si", 0.1691, 0.8358, 0.9999], ["Si", 0.0039, 0.0034, 0.9994], ["Si", 0.1692, 0.3363, 0.0006], ["Si", 0.3352, 0.671, 0.9992], ["Si", 0.3377, 0.1705, 0.9999], ["Si", 0.5053, 0.5057, 0.9985], ["Si", 0.6762, 0.8438, 0.9961], ["Si", 0.4993, 0.0014, 0.9995], ["Si", 0.6684, 0.3355, 0.0003], ["Si", 0.8374, 0.6716, 0.9998], ["Si", 0.8374, 0.172, 0.0017], ["C", 0.1696, 0.6697, 0.0144], ["C", 0.3351, 0.0032, 0.0143], ["C", 0.1703, 0.1696, 0.0138], ["C", 0.3371, 0.5044, 0.0135], ["C", 0.5045, 0.8368, 0.0126], ["C", 0.503, 0.3378, 0.0141], ["C", 0.6707, 0.6732, 0.013], ["C", 0.8378, 0.0042, 0.0141], ["C", 0.6664, 0.1682, 0.0141], ["C", 0.8351, 0.5028, 0.0137], ["C", 0.0027, 0.8362, 0.014], ["C", 0.0041, 0.3375, 0.0152], ["Si", 0.1674, 0.6672, 0.0572], ["Si", 0.3336, 0.0005, 0.0571], ["Si", 0.1671, 0.167, 0.057], ["Si", 0.3342, 0.5011, 0.0568], ["Si", 0.5012, 0.8338, 0.0564], ["Si", 0.5005, 0.3343, 0.0571], ["Si", 0.6672, 0.6682, 0.0564], ["Si", 0.8336, 0.9998, 0.0569], ["Si", 0.666, 0.1666, 0.0572], ["Si", 0.8334, 0.5006, 0.0571], ["Si", 0.0002, 0.8337, 0.057], ["Si", 0.0011, 0.3342, 0.0576], ["C", 0.1667, 0.5, 0.0714], ["C", 0.3333, 0.8333, 0.0714], ["C", 0.1667, 1.0, 0.0714], ["C", 0.3333, 0.3333, 0.0714], ["C", 0.5, 0.6667, 0.0714], ["C", 0.5, 0.1667, 0.0714], ["C", 0.6667, 0.5, 0.0714], ["C", 0.8333, 0.8333, 0.0714], ["C", 0.6667, 1.0, 0.0714], ["C", 0.8333, 0.3333, 0.0714], ["C", 0.0, 0.6667, 0.0714], ["C", 0.0, 0.1667, 0.0714], ["Si", 0.1667, 0.5, 0.1145], ["Si", 0.3333, 0.8333, 0.1145], ["Si", 0.1667, 1.0, 0.1145], ["Si", 0.3333, 0.3333, 0.1145], ["Si", 0.5, 0.6667, 0.1145], ["Si", 0.5, 0.1667, 0.1145], ["Si", 0.6667, 0.5, 0.1145], ["Si", 0.8333, 0.8333, 0.1145], ["Si", 0.6667, 1.0, 0.1145], ["Si", 0.8333, 0.3333, 0.1145], ["Si", 0.0, 0.6667, 0.1145], ["Si", 0.0, 0.1667, 0.1145], ["C", 0.1667, 0.6667, 0.1288], ["C", 0.3333, 0.0, 0.1288], ["C", 0.1667, 0.1667, 0.1288], ["C", 0.3333, 0.5, 0.1288], ["C", 0.5, 0.8333, 0.1288], ["C", 0.5, 0.3333, 0.1288], ["C", 0.6667, 0.6667, 0.1288], ["C", 0.8333, 0.0, 0.1288], ["C", 0.6667, 0.1667, 0.1288], ["C", 0.8333, 0.5, 0.1288], ["C", 0.0, 0.8333, 0.1288], ["C", 0.0, 0.3333, 0.1288], ["Si", 0.1667, 0.6667, 0.1717], ["Si", 0.3333, 0.0, 0.1717], ["Si", 0.1667, 0.1667, 0.1717], ["Si", 0.3333, 0.5, 0.1717], ["Si", 0.5, 0.8333, 0.1717], ["Si", 0.5, 0.3333, 0.1717], ["Si", 0.6667, 0.6667, 0.1717], ["Si", 0.8333, 0.0, 0.1717], ["Si", 0.6667, 0.1667, 0.1717], ["Si", 0.8333, 0.5, 0.1717], ["Si", 0.0, 0.8333, 0.1717], ["Si", 0.0, 0.3333, 0.1717], ["C", 1.0, 0.5, 0.1859], ["C", 0.1667, 0.8333, 0.1859], ["C", 0.0, 0.0, 0.1859], ["C", 0.1667, 0.3333, 0.1859], ["C", 0.3333, 0.6667, 0.1859], ["C", 0.3333, 0.1667, 0.1859], ["C", 0.5, 0.5, 0.1859], ["C", 0.6667, 0.8333, 0.1859], ["C", 0.5, 1.0, 0.1859], ["C", 0.6667, 0.3333, 0.1859], ["C", 0.8333, 0.6667, 0.1859], ["C", 0.8333, 0.1667, 0.1859], ["Si", 1.0, 0.5, 0.2289], ["Si", 0.1667, 0.8333, 0.2289], ["Si", 0.0, 0.0, 0.2289], ["Si", 0.1667, 0.3333, 0.2289], ["Si", 0.3333, 0.6667, 0.2289], ["Si", 0.3333, 0.1667, 0.2289], ["Si", 0.5, 0.5, 0.2289], ["Si", 0.6667, 0.8333, 0.2289], ["Si", 0.5, 1.0, 0.2289], ["Si", 0.6667, 0.3333, 0.2289], ["Si", 0.8333, 0.6667, 0.2289], ["Si", 0.8333, 0.1667, 0.2289], ["C", 0.1667, 0.6667, 0.2433], ["C", 0.3333, 0.0, 0.2433], ["C", 0.1667, 0.1667, 0.2433], ["C", 0.3333, 0.5, 0.2433], ["C", 0.5, 0.8333, 0.2433], ["C", 0.5, 0.3333, 0.2433], ["C", 0.6667, 0.6667, 0.2433], ["C", 0.8333, 0.0, 0.2433], ["C", 0.6667, 0.1667, 0.2433], ["C", 0.8333, 0.5, 0.2433], ["C", 0.0, 0.8333, 0.2433], ["C", 0.0, 0.3333, 0.2433], ["H", 0.1667, 0.6667, 0.2676], ["H", 0.3333, 0.0, 0.2676], ["H", 0.1667, 0.1667, 0.2676], ["H", 0.3333, 0.5, 0.2676], ["H", 0.5, 0.8333, 0.2676], ["H", 0.5, 0.3333, 0.2676], ["H", 0.6667, 0.6667, 0.2676], ["H", 0.8333, 0.0, 0.2676], ["H", 0.6667, 0.1667, 0.2676], ["H", 0.8333, 0.5, 0.2676], ["H", 0.0, 0.8333, 0.2676], ["H", 0.0, 0.3333, 0.2676], ["N", 0.5102, 0.5057, 0.9592], ["O", 0.0074, 0.4992, 0.9637], ["Zr", 0.151, 0.5091, 0.6879], ["O", 0.6858, 0.6755, 0.9108], ["Zr", 0.5144, 0.1738, 0.8111], ["O", 0.6502, 0.7038, 0.7131], ["O", 0.6625, 0.3342, 0.9622], ["O", 0.7999, 0.2936, 0.7101], ["N", 0.5161, 0.1176, 0.7211], ["O", 0.7442, 0.8761, 0.8162], ["O", 0.6566, 0.1493, 0.9062], ["Zr", 0.5389, 0.8061, 0.8009], ["O", 0.2231, 0.3758, 0.8528], ["N", 0.0846, 0.4663, 0.7818], ["Zr", 0.6854, 0.5059, 0.9335], ["Zr", 0.1746, 0.6133, 0.8189], ["O", 0.1896, 0.8597, 0.6602], ["Zr", 0.0462, 0.2002, 0.8762], ["O", 0.4803, 0.4867, 0.6622], ["Zr", 0.7616, 0.6899, 0.8092], ["O", 0.3363, 0.594, 0.7128], ["O", 0.8815, 0.0028, 0.9001], ["Ti", 0.8445, 0.8331, 0.6865], ["N", 0.2506, 0.1395, 0.7183], ["O", 0.3625, 0.0154, 0.8381], ["O", 0.3357, 0.1809, 0.6601], ["Zr", 0.3202, 0.3339, 0.6903], ["O", 0.8402, 0.6192, 0.8426], ["N", 0.4158, 0.4248, 0.7346], ["Zr", 0.1632, 0.9119, 0.8155], ["O", 0.1119, 0.7239, 0.7881], ["Ti", 0.1243, 0.9836, 0.7418], ["Zr", 0.2771, 0.5088, 0.7573], ["Zr", 0.8797, 0.3095, 0.8142], ["O", 0.0025, 0.8044, 0.9017], ["O", 0.318, 0.4981, 0.9148], ["O", 0.1768, 0.8345, 0.9632], ["Zr", 0.9173, 0.2404, 0.7429], ["O", 0.4687, 0.8251, 0.9101], ["Zr", 0.9926, 0.6454, 0.8782], ["O", 0.8147, 0.1577, 0.6579], ["Zr", 0.7907, 0.0999, 0.9252], ["O", 0.7872, 0.602, 0.7703], ["N", 0.1186, 0.054, 0.8412], ["Zr", 0.3343, 0.3333, 0.9331], ["O", 0.1492, 0.7605, 0.8459], ["O", 0.1461, 0.6403, 0.9069], ["O", 0.8402, 0.184, 0.9653], ["Ti", 0.3365, 0.2557, 0.761], ["O", 0.3332, 0.6762, 0.9612], ["O", 0.35, 0.1819, 0.9622], ["O", 0.8151, 0.0586, 0.7197], ["Zr", 0.6479, 0.4286, 0.8609], ["Zr", 0.4087, 0.9285, 0.7495], ["Ti", 0.6451, 0.294, 0.7417], ["O", 0.004, 0.9964, 0.9623], ["O", 0.0091, 0.476, 0.8437], ["Zr", 0.2966, 0.8234, 0.9292], ["N", 0.5068, 0.3325, 0.9054], ["O", 0.3835, 0.6609, 0.8269], ["O", 0.8777, 0.1485, 0.7839], ["Zr", 0.8848, 0.8559, 0.9298], ["O", 0.2258, 0.8806, 0.7255], ["O", 0.2894, 0.0218, 0.7765], ["Zr", 0.6743, 0.0833, 0.6929], ["N", 0.1682, 0.3526, 0.6638], ["Zr", 0.5143, 0.1635, 0.931], ["O", 0.1114, 0.118, 0.7696], ["Zr", 0.9663, 0.0479, 0.808], ["O", 0.9995, 0.5076, 0.6577], ["O", 0.6936, 0.4688, 0.7203], ["N", 0.975, 0.2887, 0.907], ["O", 0.963, 0.8594, 0.7957], ["Ti", 0.38, 0.4295, 0.8306], ["O", 0.5801, 0.5661, 0.8381], ["O", 0.5383, 0.994, 0.7899], ["O", 0.3411, 0.0102, 0.9061], ["Ti", 0.6147, 0.5709, 0.743], ["O", 0.4864, 0.0021, 0.9618], ["Zr", 0.9598, 0.5637, 0.7609], ["O", 0.4976, 0.022, 0.6595], ["O", 0.3669, 0.7267, 0.7683], ["O", 0.8012, 0.4892, 0.8967], ["N", 0.5195, 0.2948, 0.7726], ["O", 0.6782, 0.3429, 0.6587], ["Zr", 0.1147, 0.4581, 0.9316], ["O", 0.3328, 0.6714, 0.6603], ["O", 0.6656, 0.839, 0.6616], ["O", 0.9182, 0.1673, 0.8393], ["Zr", 0.3302, 0.0183, 0.6889], ["O", 0.3126, 0.3869, 0.7898], ["N", 0.5072, 0.8756, 0.7123], ["Zr", 0.5183, 0.6943, 0.9312], ["O", 0.5814, 0.6631, 0.7775], ["O", 0.1221, 0.363, 0.725], ["Ti", 0.5025, 0.7341, 0.6915], ["O", 0.197, 0.1802, 0.9016], ["O", 0.8385, 0.6716, 0.9617], ["Zr", 0.3041, 0.1239, 0.8705], ["O", 0.9701, 0.978, 0.6606], ["N", 0.8365, 0.6766, 0.6642], ["O", 0.1739, 0.339, 0.963], ["N", 0.6976, 0.2977, 0.8341], ["O", 0.9571, 0.8654, 0.7203], ["N", 0.4342, 0.2897, 0.8402], ["Zr", 0.8291, 0.4943, 0.6852], ["N", 0.8057, 0.3403, 0.7683], ["O", 0.0133, 0.5639, 0.7167], ["N", 0.6922, 0.8589, 0.9566]]}, "structure_after_r2scan": {"lattice_angstrom": [[9.228, 5.328, 0.0], [-9.228, 5.328, 0.0], [0.0, 0.0, 43.996]], "sites_fractional": [["Si", 0.9982, 0.4993, 0.6203], ["Si", 0.1677, 0.8358, 0.6232], ["Si", 0.9944, 0.9958, 0.6237], ["Si", 0.1634, 0.3332, 0.624], ["Si", 0.3311, 0.6656, 0.6228], ["Si", 0.3323, 0.1679, 0.6223], ["Si", 0.4948, 0.4967, 0.6248], ["Si", 0.6661, 0.8344, 0.6234], ["Si", 0.4991, 0.0027, 0.6221], ["Si", 0.6661, 0.3323, 0.6219], ["Si", 0.8332, 0.6677, 0.6245], ["Si", 0.8297, 0.1647, 0.6218], ["C", 0.1664, 0.6679, 0.6086], ["C", 0.3327, 0.0019, 0.6082], ["C", 0.1631, 0.165, 0.6099], ["C", 0.3316, 0.4993, 0.6089], ["C", 0.4989, 0.8337, 0.6095], ["C", 0.499, 0.334, 0.609], ["C", 0.6639, 0.6653, 0.6105], ["C", 0.8313, 0.9982, 0.6084], ["C", 0.6647, 0.1666, 0.6075], ["C", 0.832, 0.5014, 0.6083], ["C", 0.9993, 0.8325, 0.6092], ["C", 0.998, 0.332, 0.6083], ["Si", 0.1668, 0.6671, 0.5656], ["Si", 0.3332, 0.0006, 0.5655], ["Si", 0.1656, 0.1661, 0.5662], ["Si", 0.3331, 0.4997, 0.566], ["Si", 0.5, 0.8332, 0.5659], ["Si", 0.4997, 0.3336, 0.5658], ["Si", 0.666, 0.6661, 0.5665], ["Si", 0.8329, 0.9992, 0.5657], ["Si", 0.6661, 0.1666, 0.5652], ["Si", 0.833, 0.5007, 0.5655], ["Si", 0.9997, 0.8329, 0.5661], ["Si", 0.9999, 0.3328, 0.5655], ["C", 0.1667, 0.5, 0.5515], ["C", 0.3333, 0.8333, 0.5515], ["C", 0.1667, 1.0, 0.5515], ["C", 0.3333, 0.3333, 0.5515], ["C", 0.5, 0.6667, 0.5515], ["C", 0.5, 0.1667, 0.5515], ["C", 0.6667, 0.5, 0.5515], ["C", 0.8333, 0.8333, 0.5515], ["C", 0.6667, 1.0, 0.5515], ["C", 0.8333, 0.3333, 0.5515], ["C", 0.0, 0.6667, 0.5515], ["C", 0.0, 0.1667, 0.5515], ["Si", 0.1667, 0.5, 0.5084], ["Si", 0.3333, 0.8333, 0.5084], ["Si", 0.1667, 1.0, 0.5084], ["Si", 0.3333, 0.3333, 0.5084], ["Si", 0.5, 0.6667, 0.5084], ["Si", 0.5, 0.1667, 0.5084], ["Si", 0.6667, 0.5, 0.5084], ["Si", 0.8333, 0.8333, 0.5084], ["Si", 0.6667, 1.0, 0.5084], ["Si", 0.8333, 0.3333, 0.5084], ["Si", 0.0, 0.6667, 0.5084], ["Si", 0.0, 0.1667, 0.5084], ["C", 0.1667, 0.6667, 0.4941], ["C", 0.3333, 0.0, 0.4941], ["C", 0.1667, 0.1667, 0.4941], ["C", 0.3333, 0.5, 0.4941], ["C", 0.5, 0.8333, 0.4941], ["C", 0.5, 0.3333, 0.4941], ["C", 0.6667, 0.6667, 0.4941], ["C", 0.8333, 0.0, 0.4941], ["C", 0.6667, 0.1667, 0.4941], ["C", 0.8333, 0.5, 0.4941], ["C", 0.0, 0.8333, 0.4941], ["C", 0.0, 0.3333, 0.4941], ["Si", 0.1667, 0.6667, 0.4512], ["Si", 0.3333, 0.0, 0.4512], ["Si", 0.1667, 0.1667, 0.4512], ["Si", 0.3333, 0.5, 0.4512], ["Si", 0.5, 0.8333, 0.4512], ["Si", 0.5, 0.3333, 0.4512], ["Si", 0.6667, 0.6667, 0.4512], ["Si", 0.8333, 0.0, 0.4512], ["Si", 0.6667, 0.1667, 0.4512], ["Si", 0.8333, 0.5, 0.4512], ["Si", 0.0, 0.8333, 0.4512], ["Si", 0.0, 0.3333, 0.4512], ["C", 1.0, 0.5, 0.437], ["C", 0.1667, 0.8333, 0.437], ["C", 0.0, 0.0, 0.437], ["C", 0.1667, 0.3333, 0.437], ["C", 0.3333, 0.6667, 0.437], ["C", 0.3333, 0.1667, 0.437], ["C", 0.5, 0.5, 0.437], ["C", 0.6667, 0.8333, 0.437], ["C", 0.5, 1.0, 0.437], ["C", 0.6667, 0.3333, 0.437], ["C", 0.8333, 0.6667, 0.437], ["C", 0.8333, 0.1667, 0.437], ["Si", 1.0, 0.5, 0.394], ["Si", 0.1667, 0.8333, 0.394], ["Si", 0.0, 0.0, 0.394], ["Si", 0.1667, 0.3333, 0.394], ["Si", 0.3333, 0.6667, 0.394], ["Si", 0.3333, 0.1667, 0.394], ["Si", 0.5, 0.5, 0.394], ["Si", 0.6667, 0.8333, 0.394], ["Si", 0.5, 1.0, 0.394], ["Si", 0.6667, 0.3333, 0.394], ["Si", 0.8333, 0.6667, 0.394], ["Si", 0.8333, 0.1667, 0.394], ["C", 0.1667, 0.6667, 0.3796], ["C", 0.3333, 0.0, 0.3796], ["C", 0.1667, 0.1667, 0.3796], ["C", 0.3333, 0.5, 0.3796], ["C", 0.5, 0.8333, 0.3796], ["C", 0.5, 0.3333, 0.3796], ["C", 0.6667, 0.6667, 0.3796], ["C", 0.8333, 0.0, 0.3796], ["C", 0.6667, 0.1667, 0.3796], ["C", 0.8333, 0.5, 0.3796], ["C", 0.0, 0.8333, 0.3796], ["C", 0.0, 0.3333, 0.3796], ["H", 0.1667, 0.6667, 0.3553], ["H", 0.3333, 0.0, 0.3553], ["H", 0.1667, 0.1667, 0.3553], ["H", 0.3333, 0.5, 0.3553], ["H", 0.5, 0.8333, 0.3553], ["H", 0.5, 0.3333, 0.3553], ["H", 0.6667, 0.6667, 0.3553], ["H", 0.8333, 0.0, 0.3553], ["H", 0.6667, 0.1667, 0.3553], ["H", 0.8333, 0.5, 0.3553], ["H", 0.0, 0.8333, 0.3553], ["H", 0.0, 0.3333, 0.3553], ["Si", 0.0013, 0.4991, 0.0007], ["Si", 0.1675, 0.8321, 0.0002], ["Si", 0.0018, 0.9994, 0.9996], ["Si", 0.1671, 0.3321, 0.001], ["Si", 0.3334, 0.6669, 0.9998], ["Si", 0.3352, 0.1666, 0.0003], ["Si", 0.5024, 0.5003, 0.9986], ["Si", 0.6741, 0.8394, 0.9965], ["Si", 0.498, 0.9976, 0.0001], ["Si", 0.6661, 0.3309, 0.0007], ["Si", 0.8353, 0.6669, 0.0002], ["Si", 0.8355, 0.1682, 0.0017], ["C", 0.1678, 0.6662, 0.0146], ["C", 0.3335, 0.9999, 0.0144], ["C", 0.1682, 0.1658, 0.014], ["C", 0.3351, 0.5005, 0.0136], ["C", 0.5029, 0.8332, 0.0129], ["C", 0.5011, 0.3338, 0.0143], ["C", 0.6686, 0.6691, 0.0129], ["C", 0.8363, 0.0012, 0.0141], ["C", 0.6655, 0.1648, 0.0144], ["C", 0.8334, 0.499, 0.0139], ["C", 0.0011, 0.8326, 0.0141], ["C", 0.0021, 0.3338, 0.0152], ["Si", 0.167, 0.6665, 0.0572], ["Si", 0.3333, 0.0, 0.0572], ["Si", 0.1667, 0.1662, 0.0571], ["Si", 0.3339, 0.5004, 0.0569], ["Si", 0.5009, 0.8332, 0.0565], ["Si", 0.5001, 0.3336, 0.0571], ["Si", 0.6667, 0.6674, 0.0564], ["Si", 0.8334, 0.9994, 0.0569], ["Si", 0.6658, 0.166, 0.0573], ["Si", 0.8331, 0.4998, 0.0571], ["Si", 1.0, 0.8331, 0.057], ["Si", 0.0007, 0.3335, 0.0576], ["C", 0.1667, 0.5, 0.0714], ["C", 0.3333, 0.8333, 0.0714], ["C", 0.1667, 1.0, 0.0714], ["C", 0.3333, 0.3333, 0.0714], ["C", 0.5, 0.6667, 0.0714], ["C", 0.5, 0.1667, 0.0714], ["C", 0.6667, 0.5, 0.0714], ["C", 0.8333, 0.8333, 0.0714], ["C", 0.6667, 1.0, 0.0714], ["C", 0.8333, 0.3333, 0.0714], ["C", 0.0, 0.6667, 0.0714], ["C", 0.0, 0.1667, 0.0714], ["Si", 0.1667, 0.5, 0.1145], ["Si", 0.3333, 0.8333, 0.1145], ["Si", 0.1667, 1.0, 0.1145], ["Si", 0.3333, 0.3333, 0.1145], ["Si", 0.5, 0.6667, 0.1145], ["Si", 0.5, 0.1667, 0.1145], ["Si", 0.6667, 0.5, 0.1145], ["Si", 0.8333, 0.8333, 0.1145], ["Si", 0.6667, 1.0, 0.1145], ["Si", 0.8333, 0.3333, 0.1145], ["Si", 0.0, 0.6667, 0.1145], ["Si", 0.0, 0.1667, 0.1145], ["C", 0.1667, 0.6667, 0.1288], ["C", 0.3333, 0.0, 0.1288], ["C", 0.1667, 0.1667, 0.1288], ["C", 0.3333, 0.5, 0.1288], ["C", 0.5, 0.8333, 0.1288], ["C", 0.5, 0.3333, 0.1288], ["C", 0.6667, 0.6667, 0.1288], ["C", 0.8333, 0.0, 0.1288], ["C", 0.6667, 0.1667, 0.1288], ["C", 0.8333, 0.5, 0.1288], ["C", 0.0, 0.8333, 0.1288], ["C", 0.0, 0.3333, 0.1288], ["Si", 0.1667, 0.6667, 0.1717], ["Si", 0.3333, 0.0, 0.1717], ["Si", 0.1667, 0.1667, 0.1717], ["Si", 0.3333, 0.5, 0.1717], ["Si", 0.5, 0.8333, 0.1717], ["Si", 0.5, 0.3333, 0.1717], ["Si", 0.6667, 0.6667, 0.1717], ["Si", 0.8333, 0.0, 0.1717], ["Si", 0.6667, 0.1667, 0.1717], ["Si", 0.8333, 0.5, 0.1717], ["Si", 0.0, 0.8333, 0.1717], ["Si", 0.0, 0.3333, 0.1717], ["C", 1.0, 0.5, 0.1859], ["C", 0.1667, 0.8333, 0.1859], ["C", 0.0, 0.0, 0.1859], ["C", 0.1667, 0.3333, 0.1859], ["C", 0.3333, 0.6667, 0.1859], ["C", 0.3333, 0.1667, 0.1859], ["C", 0.5, 0.5, 0.1859], ["C", 0.6667, 0.8333, 0.1859], ["C", 0.5, 1.0, 0.1859], ["C", 0.6667, 0.3333, 0.1859], ["C", 0.8333, 0.6667, 0.1859], ["C", 0.8333, 0.1667, 0.1859], ["Si", 1.0, 0.5, 0.2289], ["Si", 0.1667, 0.8333, 0.2289], ["Si", 0.0, 0.0, 0.2289], ["Si", 0.1667, 0.3333, 0.2289], ["Si", 0.3333, 0.6667, 0.2289], ["Si", 0.3333, 0.1667, 0.2289], ["Si", 0.5, 0.5, 0.2289], ["Si", 0.6667, 0.8333, 0.2289], ["Si", 0.5, 1.0, 0.2289], ["Si", 0.6667, 0.3333, 0.2289], ["Si", 0.8333, 0.6667, 0.2289], ["Si", 0.8333, 0.1667, 0.2289], ["C", 0.1667, 0.6667, 0.2433], ["C", 0.3333, 0.0, 0.2433], ["C", 0.1667, 0.1667, 0.2433], ["C", 0.3333, 0.5, 0.2433], ["C", 0.5, 0.8333, 0.2433], ["C", 0.5, 0.3333, 0.2433], ["C", 0.6667, 0.6667, 0.2433], ["C", 0.8333, 0.0, 0.2433], ["C", 0.6667, 0.1667, 0.2433], ["C", 0.8333, 0.5, 0.2433], ["C", 0.0, 0.8333, 0.2433], ["C", 0.0, 0.3333, 0.2433], ["H", 0.1667, 0.6667, 0.2676], ["H", 0.3333, 0.0, 0.2676], ["H", 0.1667, 0.1667, 0.2676], ["H", 0.3333, 0.5, 0.2676], ["H", 0.5, 0.8333, 0.2676], ["H", 0.5, 0.3333, 0.2676], ["H", 0.6667, 0.6667, 0.2676], ["H", 0.8333, 0.0, 0.2676], ["H", 0.6667, 0.1667, 0.2676], ["H", 0.8333, 0.5, 0.2676], ["H", 0.0, 0.8333, 0.2676], ["H", 0.0, 0.3333, 0.2676], ["N", 0.5043, 0.4972, 0.9591], ["O", 0.0031, 0.4921, 0.9639], ["Zr", 0.1475, 0.4943, 0.6878], ["O", 0.6821, 0.6669, 0.9116], ["Zr", 0.4893, 0.131, 0.8118], ["O", 0.6529, 0.6827, 0.7125], ["O", 0.6573, 0.3262, 0.9627], ["O", 0.7956, 0.2617, 0.7113], ["N", 0.5168, 0.0857, 0.7205], ["O", 0.7338, 0.837, 0.8168], ["O", 0.6495, 0.1413, 0.907], ["Zr", 0.5311, 0.7753, 0.8005], ["O", 0.2007, 0.362, 0.8487], ["N", 0.0786, 0.4238, 0.7818], ["Zr", 0.6808, 0.4952, 0.9339], ["Zr", 0.1578, 0.5505, 0.8227], ["O", 0.1859, 0.8523, 0.6601], ["Zr", 0.0306, 0.1836, 0.8765], ["O", 0.4756, 0.482, 0.6624], ["Zr", 0.7515, 0.6539, 0.8093], ["O", 0.3347, 0.559, 0.711], ["O", 0.873, 0.9897, 0.901], ["Ti", 0.8483, 0.8285, 0.6872], ["N", 0.2525, 0.1204, 0.7188], ["O", 0.3413, 0.9748, 0.8392], ["O", 0.3348, 0.1734, 0.6605], ["Zr", 0.3133, 0.3217, 0.6904], ["O", 0.832, 0.5865, 0.8429], ["N", 0.4174, 0.4031, 0.7349], ["Zr", 0.1469, 0.8588, 0.8158], ["O", 0.0943, 0.6692, 0.7913], ["Ti", 0.1258, 0.9585, 0.742], ["Zr", 0.2712, 0.4808, 0.7572], ["Zr", 0.8536, 0.2593, 0.8145], ["O", 0.9955, 0.7902, 0.9012], ["O", 0.3104, 0.4879, 0.915], ["O", 0.1741, 0.8282, 0.9634], ["Zr", 0.916, 0.2083, 0.7427], ["O", 0.4675, 0.8178, 0.9109], ["Zr", 0.9818, 0.6259, 0.8794], ["O", 0.8161, 0.1547, 0.658], ["Zr", 0.7739, 0.0794, 0.9264], ["O", 0.7778, 0.5658, 0.7703], ["N", 0.0984, 0.0065, 0.8414], ["Zr", 0.3279, 0.3228, 0.9327], ["O", 0.1428, 0.7114, 0.8471], ["O", 0.1363, 0.624, 0.9082], ["O", 0.8359, 0.1771, 0.9651], ["Ti", 0.334, 0.2339, 0.7599], ["O", 0.3318, 0.6696, 0.9617], ["O", 0.3438, 0.175, 0.9625], ["O", 0.8226, 0.0295, 0.7172], ["Zr", 0.6363, 0.3926, 0.8616], ["Zr", 0.4047, 0.8988, 0.7486], ["Ti", 0.6413, 0.2627, 0.7412], ["O", 0.0008, 0.9895, 0.9625], ["O", 0.977, 0.4218, 0.8438], ["Zr", 0.29, 0.8071, 0.9301], ["N", 0.5038, 0.3243, 0.907], ["O", 0.3797, 0.6265, 0.8258], ["O", 0.8642, 0.1054, 0.7827], ["Zr", 0.8811, 0.8457, 0.9307], ["O", 0.2271, 0.8597, 0.7235], ["O", 0.2692, 0.9674, 0.7772], ["Zr", 0.6757, 0.055, 0.6921], ["N", 0.1639, 0.3407, 0.6632], ["Zr", 0.5047, 0.1519, 0.9316], ["O", 0.1117, 0.0898, 0.7698], ["Zr", 0.9557, 0.0085, 0.8079], ["O", 0.9981, 0.5001, 0.6581], ["O", 0.688, 0.4381, 0.7204], ["N", 0.9639, 0.2721, 0.9073], ["O", 0.9535, 0.822, 0.795], ["Ti", 0.3679, 0.3966, 0.8306], ["O", 0.5705, 0.5256, 0.8378], ["O", 0.5267, 0.9628, 0.7903], ["O", 0.33, 0.9932, 0.9076], ["Ti", 0.6157, 0.5504, 0.7423], ["O", 0.4866, 0.9957, 0.9623], ["Zr", 0.9507, 0.5257, 0.762], ["O", 0.498, 0.0108, 0.6596], ["O", 0.364, 0.6976, 0.7665], ["O", 0.792, 0.4692, 0.8974], ["N", 0.5051, 0.2489, 0.7721], ["O", 0.6776, 0.3387, 0.659], ["Zr", 0.1036, 0.4414, 0.9324], ["O", 0.3269, 0.6608, 0.6606], ["O", 0.6658, 0.836, 0.662], ["O", 0.9004, 0.1229, 0.8392], ["Zr", 0.3308, 0.0058, 0.6882], ["O", 0.3119, 0.361, 0.7898], ["N", 0.5081, 0.8447, 0.713], ["Zr", 0.5146, 0.6834, 0.9315], ["O", 0.5784, 0.6343, 0.7769], ["O", 0.1209, 0.3358, 0.7241], ["Ti", 0.5004, 0.7079, 0.6904], ["O", 0.1918, 0.1727, 0.8996], ["O", 0.8346, 0.6638, 0.9621], ["Zr", 0.2751, 0.0811, 0.8704], ["O", 0.971, 0.9717, 0.6609], ["N", 0.8357, 0.6688, 0.6646], ["O", 0.1698, 0.3304, 0.9633], ["N", 0.6739, 0.2541, 0.8343], ["O", 0.9571, 0.8441, 0.7205], ["N", 0.4129, 0.2526, 0.842], ["Zr", 0.8278, 0.487, 0.6852], ["N", 0.7983, 0.3044, 0.7687], ["O", 0.008, 0.5391, 0.7177], ["N", 0.6891, 0.8519, 0.9568]]}, "definitions": "The barrier for holes is the channel's valence edge less the insulator's, and that for electrons is the insulator's conduction edge less the channel's. By our own rule, the glass's valence edge passes over one filled level for every 20 anions, which in oxides usually puts it 0.2 to 0.7 eV under the highest, and with nitrogen can put it further. Its conduction edge passes over up to as many empty levels that are spread over fewer than ten atoms.", "run_times": ["r²SCAN and HSE06 on the channel's crystal (8 atoms): 8 s on 16 vCPUs (Intel Xeon).", "melt, quench and vibrations of the glass with PET-MAD, 6 runs (99 atoms): 643 to 735 s each on 4 vCPUs (Intel Xeon).", "r²SCAN relaxation of the glass in the DFT code, 6 runs (99 atoms): 232 to 720 s each on 16 vCPUs (Intel Xeon).", "levels of the glass in the DFT code, once with HSE06 and twice with dielectric-dependent PBE0, 6 runs (99 atoms): 301 to 683 s each on 16 vCPUs (Intel Xeon).", "melt and quench of the insulator on the channel with PET-MAD, 10 runs (277 atoms): 645 to 2,069 s each on 16 vCPUs (AMD EPYC, Intel Xeon).", "r²SCAN relaxation of the stack in the DFT code, 10 runs (373 atoms): 207 to 551 s each on 16 vCPUs (Intel Xeon)."]}